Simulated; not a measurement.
{"formula": "Na3Sc2(BO3)3", "space_group": "R-3c", "property": "large polarons", "method": {"name": "r²SCAN, by Fröhlich's model and Feynman's solution of it, from the band masses, the Born charges and the vibrations at Γ", "program": "dft", "known_error": "In our tests on six simple semiconductors and halides, the electrons' coupling lay within 20% of the value that follows from measurements in five (listed by Devreese, arXiv:cond-mat/0004497) and was half of it in CuCl (whose measured phonon we took from memory), and holes, edges of d or f bands and compounds of Pb, Bi or Po weren't tested."}, "notes": ["Masses are in electron masses, at the polar phonons' energy from each band edge, and α is the Fröhlich coupling. The model leaves out short-range forces, which can trap a carrier whatever its α.", "The remaining notes are on the crystal's structure and ground state.", "The gap in r²SCAN is typically 20 to 30% too narrow, by our tests."], "caution": "Some of these results are doubtful; see the notes after them.", "structure": {"cell": {"a": 8.579, "c": 20.017}, "sites": [["Na", "18e", 0.3326, 0, 0.25], ["Sc", "12c", 0, 0, 0.1726], ["B", "18e", 0.6597, 0, 0.25], ["O", "18e", 0.8207, 0, 0.25], ["O", "36f", 0.0303, 0.2204, 0.1251]], "relaxed_in": "r²SCAN", "starting_structure": "a measured one from the Crystallography Open Database"}, "values": {"electron_frohlich_coupling": null, "electron_polaron_binding_meV": null, "electron_polaron_mass_m_e": null, "hole_frohlich_coupling": null, "hole_polaron_binding_meV": null, "hole_polaron_mass_m_e": null, "mean_longitudinal_polar_phonon_meV": null}, "ground_state": {"method": "r²SCAN", "program": "dft", "energy_above_hull_meV_per_atom": 4, "magnetic_order": "none"}, "notes_on_the_results": {"notes": ["A vibration at Γ is imaginary, at 45i cm⁻¹, so the crystal would distort. That vibration's kinetic energy is 62% O and 37% Na.", "ε∞ is 2.78. What follows is for the undistorted crystal, and leaves out any vibration that stays imaginary with the long wave's own field. By the others, 1/ε∞ − 1/ε₀, as a mean over directions, is 0.265. The longitudinal polar modes that screen most lie between 15 and 175 meV. One mean stands for them only roughly. Of all this, only ε∞ counts as a value.", "Electrons, at Γ: the conductivity mass is 0.62, and α uses ⟨√m⟩² = 0.62. Summed over the polar modes, α is 3.57, and with a mean phonon of 58 meV the length √(ħ/2mω) is 10.3 Å. The polaron is bound by 217 meV, and its mass is 1.4. None of these numbers for the electrons counts as a value, since the crystal would distort.", "Holes, at Γ: the conductivity mass is 2.2, and α uses ⟨√m⟩² = 2.2. Summed over the polar modes, α is 6.79, and with a mean phonon of 58 meV the length √(ħ/2mω) is 5.4 Å. The polaron is bound by 450 meV, and its mass is 33. The polaron's binding and mass are unsure, since so strongly coupled a carrier may well trap itself and hop, which a large polaron's model doesn't describe. None of these numbers for the holes counts as a value, since the crystal would distort."]}, "run_times": {"this_property": ["r²SCAN DFPT Γ-point phonons, permittivity and Born charges with their ground state (34 atoms, 3×3×3 k-mesh, further k-points of its own for the field's response): 57 s on 16 vCPUs (AMD EPYC).", "r²SCAN single point with band energies (34 atoms, 3×3×3 k-mesh, bands at 56 k-points): 16 s on 16 vCPUs (AMD EPYC).", "Together these used 19 vCPU-minutes."]}}